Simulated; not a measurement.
{"formula": "ScZrV2Sb2", "space_group": "I4mm", "property": "altermagnetism and spin splitting", "method": {"name": "r²SCAN", "program": "The DFT code and BoltzTraP2 26.3.1", "known_error": "Its classing of a given order agreed with a second analysis for all 137 antiferromagnets in our tests, and r²SCAN overstated the largest splitting by 40% in the one metal that we set against photoemission (Yang et al., arXiv:2405.12575)."}, "notes": ["In the calculated order, spins are opposed in all of the V–V pairs at 2.84 Å and in none at 4.01 Å. The real crystal's pattern can be another.", "The remaining notes are on the crystal's structure and ground state.", "r²SCAN's large moments on V made several metals' volumes over 5% too large in our tests."], "caution": "The crystal's structure or ground state is in some doubt; see the notes after the results.", "values": {"is_altermagnet": true, "largest_spin_moment_within_a_sphere_μB": 1.85, "wave_type": "d", "mean_splitting_in_the_top_1_eV_of_filled_states_eV": 0.239, "mean_splitting_in_the_bottom_1_eV_of_empty_states_eV": 0.21, "largest_splitting_in_those_filled_states_eV": 0.839, "largest_spin_polarisation_of_a_current_percent": 36, "is_clearly_below_other_sorts_of_order": null, "best_other_order_less_best_altermagnet_meV_per_magnetic_atom": 7.9}, "structure": {"cell": {"a": 4.009, "c": 14.944}, "sites": [["Sc", "2a", 0, 0, 0], ["Zr", "2a", 0, 0, 0.3454], ["V", "4b", 0, 0.5, 0.1735], ["Sb", "2a", 0, 0, 0.5429], ["Sb", "2a", 0, 0, 0.8042]], "relaxed_in": "r²SCAN", "starting_structure": "a calculated one from the Open Quantum Materials Database"}, "ground_state": {"method": "r²SCAN", "program": "dft", "energy_above_hull_meV_per_atom": 32, "magnetic_order": "antiferromagnetic"}, "notes_on_the_results": {"notes": ["It is an altermagnet, of d-wave type. No translation or inversion takes one spin's atoms to the other's, but a fourfold rotation does. So the two spins' bands are split, with a sign that changes across two surfaces through Γ. Of the orders that were searched, the best that isn't an altermagnet lies 7.9 meV per V higher. That compares the best order of each sort on the structure and k-points of the search's rougher runs, and so leaves out what each gains by relaxing. The two oppose about the same shares of the near pairs of spins, so a list of orders by those shares may show them as one. An order that alternates from cell to cell is no altermagnet. For each of the 3 distinct ways to double the cell, the one that is most like this order was also run, with no atom moved from this order's own relaxed structure. The lowest of those, which alternates across the (001) planes, lies 11 meV per V higher. The energy that is given for the best other order counts the lowest of the doubled cells too.", "The splittings leave out spin–orbit coupling, and are between each band and the same band of the other spin at its k-point. A mean splitting is over a mesh of 1,009 k-points that is skewed to keep off the planes where symmetry allows no splitting. The largest splitting found in the top 1 eV of the filled states is 0.84 eV, between −0.61 and +0.23 eV from the Fermi level, at a point near k = (0.44, 0.02, 0.92). Bands are paired in order of energy, which understates a splitting where they cross. By BoltzTraP2, at 300 K and with one relaxation time for both spins, a current is polarised by up to 36%, one way along [0 1 0] and the other way along [1 0 0]. Here k is in the reciprocal axes of the conventional cell.", "The remaining notes are on the crystal's structure and ground state.", "Only some starts reach its moments, and DFT often gives such a metal moments that the real one lacks, so this one's may not be real."]}, "run_times": {"this_property": ["r²SCAN single point with band energies (6 atoms, 784 k-points, bands at 504 k-points, spin-polarised): 51 s on 16 vCPUs (Intel Xeon).", "BoltzTraP2, band interpolation and Boltzmann transport for one spin (6 atoms, 4 bands, 278 irreducible k-points): 3 s on 16 vCPUs (AMD EPYC).", "r²SCAN single point (6 atoms, 576 k-points, spin-polarised): 53 s on 4 vCPUs (Intel Xeon).", "r²SCAN single point, 3 runs (12 atoms, 288 k-points, spin-polarised): 30 to 77 s each on 16 vCPUs (Intel Xeon), summing to 2.4 min.", "Together these used 56 vCPU-minutes."]}}